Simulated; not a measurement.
{"formula": "PdF5", "space_group": "C2/c", "property": "magnetic ground state among collinear orders", "method": {"name": "r²SCAN+rVV10", "program": "dft", "known_error": "On insulators without a U in our tests, it told rightly whether a magnet has a net moment or is an antiferromagnet in 124 of 135, missed measured ordered moments by 0.4 μB on average, and gave an order to 9 of 22 that really have none. Its competing phases and elements may have used any of our builds. Put on one zero, their energies agreed within 0.13 meV per atom in nine of ten, but about one magnetic run in fifty ended in another state."}, "notes": ["The moments are spins alone, and a site's is that within a sphere whose radius is about 0.4 of its atom's shortest bond.", "A label such as F2 counts that element's sites, in the structure's order.", "Without a U, the gap in r²SCAN+rVV10 of a compound with moments on an open d shell can be several times too narrow."], "caution": "Some of these results are doubtful; see the notes after them.", "values": {"magnetic_order": "ferromagnetic", "kind_of_order_is_decided_in_this_method": true, "net_moment_μB_per_formula_unit": 1.0, "magnetisation_T": 0.16, "site_moments_μB": {"Pd": 0.32, "F2": 0.15, "F3": 0.15}, "list_of_orders": [{"order": "parallel spins", "energy_meV_per_magnetic_atom": 0}, {"order": "spins opposed in none of the Pd–Pd pairs at 3.51 Å, none at 4.78 Å and all at 5.24 Å", "energy_meV_per_magnetic_atom": 2.5}, {"order": "spins opposed in half of the Pd–Pd pairs at 3.51 Å, none at 4.78 Å and 3/4 at 5.24 Å", "energy_meV_per_magnetic_atom": 3.4}, {"order": "spins opposed in half of the Pd–Pd pairs at 3.51 Å, none at 4.78 Å and 1/4 at 5.24 Å", "energy_meV_per_magnetic_atom": 4.0}, {"order": "spins opposed in all of the Pd–Pd pairs at 3.51 Å, none at 4.78 Å and half at 5.24 Å", "energy_meV_per_magnetic_atom": 4.0}]}, "structure": {"cell": {"a": 9.327, "b": 4.782, "c": 7.022, "beta": 112.01}, "sites": [["Pd", "4a", 0, 0, 0], ["F", "4e", 0, 0.1798, 0.25], ["F", "8f", 0.0941, 0.319, 0.9497], ["F", "8f", 0.1934, 0.1514, 0.6448]], "relaxed_in": "r²SCAN+rVV10", "starting_structure": "a calculated one from the Alexandria database"}, "ground_state": {"method": "r²SCAN+rVV10", "program": "dft", "energy_above_hull_meV_per_atom": 34}, "notes_on_the_results": {"notes": ["By their coarse meshes of k-points, the list's energies can be several meV off.", "This is the lowest state found from 15 collinear starts. The list's distances and energies, per Pd, are from rougher runs with fewer k-points, on the structure relaxed from parallel spins. With the two compared states relaxed and with the full k-points, the best other state lies 2.4 meV per Pd higher. The list leaves out further states, from +4.5 up."]}}